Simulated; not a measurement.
{"series": "AlH(CH3)2I* + TiI3* → Ti(CH3)I3* + AlH(CH3)I*, on the clean faces of conductors", "what_changes": "the face", "about": "These values are gathered from the members' own records, and the series may have further members that aren't given here. A pair of members is compared in the methods that have both. The methods disagree on it if two put it in opposite orders, each by more than any stated margin, and it's otherwise too close to tell if one is within that margin. Signs are counted likewise. A percentage is null where the mean size is within the margin. Agreement between methods doesn't show that they're right.", "quantities": [{"quantity": "the reaction's energy, in eV"}, {"quantity": "the barrier, as the rise from the reactants to the highest of them, the top and the products, in eV", "methods_and_checks": ["Plane-wave PAW DFT. rev-vdW-DF2 made the structures and vibrations, from starts that learned potentials proposed, and r²SCAN+rVV10, optB88-vdW and RPBE are single points on those structures. optB88-vdW is close kin to rev-vdW-DF2, so their agreement shows little, and RPBE has no dispersion, so it binds large fragments too weakly. A star marks what is adsorbed. Each fragment is alone in its cell on a clean face, where a film that grows is crowded and rough. Energies are electronic, with no zero-point energy unless they say so. Against 15 barriers of small molecules on Ru, Rh, Ir and NiAl, derived from measurements (three are those of functionals that match molecular beams, one of them RPBE), the mean absolute error was 0.41 eV (46% of the mean size) in rev-vdW-DF2, 0.50 (55%) in r²SCAN+rVV10, 0.35 (39%) in optB88-vdW and 0.16 (18%) in RPBE. On average rev-vdW-DF2 put the 7 from the gas 0.56 eV (77%) too low, the 5 splittings on the surface 0.29 eV (31%) too low and the 3 recombinations 0.28 eV (22%) too high. In rev-vdW-DF2, 29 differences between them of over 0.2 eV (0.87 on average) were 58% off, and 86% had the right sign. So rev-vdW-DF2 missed our pass mark (0.2 eV and 25%, with differences under 50% off and 85% right in sign). RPBE met it. Trends between faces are barely tested. No measured case had a halogen, a precursor or a large ligand, or was on Mo or a silicide. In all 26 whole reactions that were checked against tabulated enthalpies (of metal halides, carbonyls and RuO₄), all four methods put the way from the gaseous precursor to the film too far uphill, by a mean 1.6 to 1.9 eV a molecule (47% to 57% of the mean size). Their spread doesn't show this error, and how it's shared among the steps is unknown."], "members": [{"member": "Al₃Ti(110)", "note": "Ti(CH3)I3* has a moment in r²SCAN+rVV10 that differs from rev-vdW-DF2's by over 2 μB, so that energy may include the slab's own magnetism. The top has a moment in r²SCAN+rVV10 that differs from rev-vdW-DF2's by over 2 μB, so that energy may include the slab's own magnetism.", "r²SCAN+rVV10": 0.5, "optB88-vdW": 0.6, "RPBE": 0.86}, {"member": "γ-TiAl(110)", "note": "On the lowest proposed path DFT couldn't converge this step's saddle, so the barrier is only an estimate, which may be too high or too low. The top has a moment, but r²SCAN+rVV10 would make the whole slab a magnet. So that method ran without spin, and its energy includes rev-vdW-DF2's change with spin, of -0.00 eV. The top has a moment in RPBE that differs from rev-vdW-DF2's by over 2 μB, so that energy may include the slab's own magnetism.", "rev-vdW-DF2": 0.24, "r²SCAN+rVV10": 0.2, "optB88-vdW": 0.19, "RPBE": 0.31}]}]}